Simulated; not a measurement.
{"formula": "VMnCoRu", "space_group": "F-43m", "property": "magnetocrystalline anisotropy and orbital moments", "method": {"name": "r²SCAN with spin–orbit coupling, by second variation with a local stand-in for r²SCAN's exchange–correlation kernel in the spins' response", "program": "dft", "known_error": "We haven't tested its orbital moments against measurements."}, "notes": ["Orbital moments are means over a site's atoms, within atomic spheres, in second variation, and positive where parallel to the atom's spin.", "The finest k-mesh has 729 points, with 42 empty bands and a smearing of 0.1 eV.", "The remaining notes are on the crystal's structure and ground state.", "r²SCAN puts the magnetic metals Cr, Fe and Co too low in energy beside many of their compounds, so one that has been made can seem unstable, most of all where that element is among its competing phases.", "r²SCAN can give a metal moments that are too large, or that the real one lacks, and can choose the wrong order."], "structure": {"cell": {"a": 5.888}, "sites": [["V", "4a", 0, 0, 0], ["Mn", "4b", 0.5, 0.5, 0.5], ["Co", "4c", 0.25, 0.25, 0.25], ["Ru", "4d", 0.75, 0.75, 0.75]], "relaxed_in": "r²SCAN", "starting_structure": "a calculated one from the Alexandria database"}, "values": {"anisotropy_constant_MJ_per_m3": null, "spin_magnetisation_T": 1.13, "orbital_moments_μB": {"spins along a": {"V": -0.003, "Mn": 0.013, "Co": 0.044, "Ru": -0.007}}}, "ground_state": {"method": "r²SCAN", "program": "dft", "energy_above_hull_meV_per_atom": 52, "magnetic_order": "ferromagnetic"}, "notes_on_the_results": {"notes": ["Spin–orbit coupling is added to the collinear state by second variation. In r²SCAN the spin moments within atomic spheres are V −0.13, Mn 3.52, Co 1.46, Ru 0.27 μB.", "The crystal and its order are cubic, so to second order in the coupling no direction is favoured. The fourth-order constant that is left isn't calculated. In a metal it is usually some hundredths of a MJ/m³, but can be much more where an atom has a large orbital moment."]}, "run_times": {"this_property": ["r²SCAN single point with force-theorem magnetic anisotropy (4 atoms, 9×9×9 k-mesh, spin-polarised): 29 s on 4 vCPUs (Intel Xeon)."]}}